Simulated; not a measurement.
{"property": "XPS core-level shifts at a defect", "host": "wurtzite GaN", "formula": "GaN", "space_group": "P6_3mc", "defect": "a vacancy of N", "symbol": "v_N(+3)", "charge": 3, "series": ["Core-level shifts of the host's atoms around native defects in wurtzite GaN"], "method": "Every value is calculated by DFT, and not measured, in the plane-wave PAW program VASP 6.6.1. The cell has 156 sites, on a lattice from r²SCAN in our DFT code, with one mean-value k-point, a cutoff of 410 eV, a finer grid for the density than usual and the PAW files Ga_d_GW and N. The start is the lowest state of this charge in an earlier search of many sites, shapes and spins, in r²SCAN and HSE06. Its relaxation is in the meta-GGA r²SCAN, as a closed shell. That state's bonds, charges and core levels are used to choose at most three atoms, within 5.5 Å of the defect. On that structure, r²SCAN, the screened hybrid HSE06 and the GGA PBEsol give each one's binding energy as the difference of two total energies (ΔSCF), without and with a whole core hole. Its electron leaves the cell, the valence electrons relax, and the atoms and the other core electrons are held. The hole has no spin, and there is no spin–orbit coupling. Such an energy holds a constant of the PAW file, so only its shift is given, from a reference in the same supercell. Our own code aligns each cell with the perfect one by its far atoms' core levels, and takes out the potential of a charged defect's images, as Kumagai and Oba's point charges (Phys. Rev. B 89, 195205) in the crystal's calculated static permittivity. Bader charges are from critic2, with the smooth valence density summed in the whole density's basins, so they can differ from all-electron ones. The warm-ups start from neutral atoms' density, which in a charged cell draws a harmless warning from VASP's mixer (BRMIX).", "definitions": "A positive shift is to a higher binding energy. It's that between two peaks of one sample, with one Fermi level, in the limit of few defects. A defect that moves the Fermi level also moves all the peaks together, which isn't counted. A charged defect's own potential is counted, with no screening by free carriers or by a nearby defect of the other sign. The initial-state part is from the Kohn–Sham core level in the ground state, and the screening part is the rest, which is negative where the electrons screen the hole better than at the reference. The final state is the one that an SCF with a closed shell reached, and there are no satellites, widths or intensities. Few atoms lie beside a dilute defect, so a shift doesn't show that its peak could be seen. A small v is a vacancy.", "lab_check": "This method missed its lab check, whose mark was a mean miss of 25%. On 36 shifts of a host's atom with one or two known bonds changed, r²SCAN's mean miss was 0.63 eV, or 56% of the measured shifts' mean size (59% in HSE06 and 52% in PBEsol). Of the 34 that were measured at 0.3 eV or more, it gave 33 the right sign and 1 almost no shift, but it gave the smaller shift of Si–H in silicon the wrong sign. All are lines of O, C, Si, Ge or As, so no metal's line was checked, and none was measured at a lone defect in a bulk crystal. They are of the same bond at a surface, at an interface or in a film, where its strain, screening and charge differ. Our shift was too large in 13 of the 14 where our defect was charged (mostly O–H), and too small in 15 of the 22 where it was neutral. On 6 shifts between two forms of a guest, mostly in heavily doped or implanted samples, r²SCAN's mean miss was 2.55 eV (89%), with every sign right. Most of that miss is from two shifts in SiO₂ between forms of opposite charge, which it made about 2.5 times too large.", "known_error": "In our tests in r²SCAN, a cell about twice as large moved 35 shifts at 16 charged defects by a mean 0.02 eV (1.5% of their mean size) and at most 0.08, and 12 shifts at 6 neutral ones by a mean 0.04 eV (6%) and at most 0.15, at a deep defect in silicon. A cutoff of 600 eV with harder PAW files for the light elements moved 20 shifts by a mean 0.01 eV (0.7%). Like atoms' core levels in the perfect cells differ by up to 0.04 eV, and mostly by under 0.01, so a shift of under 0.1 eV means little. Searching 61 defects again, with three times the random moves, found a lower state at 7 of their 183 stable charges (4%).", "lines": [{"line": "Ga 2p", "atom": "Ga1", "which": "the Ga whose bonds the defect changes most, or one of several such, which is on or near a site of its own, 2.3 Å from the nearest part of the defect", "neighbours_in_r²SCAN": "3 N at 1.87 Å", "Bader_charge_in_r²SCAN_e": 1.49, "against": "the line of Ga in the perfect crystal", "shift_eV": {"r²SCAN": 1.96, "HSE06": 2.08, "PBEsol": 1.9}, "agreement_between_methods": "The three methods agree on the sign. They span 0.18 eV, or 9% of their mean size.", "parts_in_r²SCAN_eV": {"initial_state": 2.08, "screening": -0.12}, "alignment_and_images_included_in_r²SCAN_eV": 0.91, "reference_sites_in_r²SCAN": [{"neighbours": "4 N at 1.95 Å", "Bader_charge_e": 1.61}]}, {"line": "N 1s", "atom": "N5", "which": "of the N at and around the defect, the one with the largest initial-state shift, which is on or near a site of its own, 3.2 Å from the nearest part of the defect", "neighbours_in_r²SCAN": "4 Ga at 1.87 to 1.99 Å", "Bader_charge_in_r²SCAN_e": -1.58, "against": "the line of N in the perfect crystal", "shift_eV": {"r²SCAN": 1.36, "HSE06": 1.4, "PBEsol": 1.32}, "agreement_between_methods": "The three methods agree on the sign. They span 0.08 eV, or 6% of their mean size.", "parts_in_r²SCAN_eV": {"initial_state": 1.44, "screening": -0.08}, "alignment_and_images_included_in_r²SCAN_eV": 0.89, "reference_sites_in_r²SCAN": [{"neighbours": "4 Ga at 1.95 Å", "Bader_charge_e": -1.61}]}], "structure_in_r²SCAN": {"shape": "A 4-fold site of N is empty.", "largest_force_eV_per_Å": 0.02, "triplet_above_the_closed_shell_at_this_structure_and_k_point_eV": 1.51, "nearest_and_most_shifted_atoms": {"columns": "atom, x, y and z (Å from the defect's middle), Bader charge (e), and initial-state shift (eV; Ga 2p and N 1s) from its own site in the perfect crystal, or for one of the defect's own atoms from its reference", "rows": ["Ga1 -0.001 2.219 0.765 +1.49 +2.08", "Ga2 -1.924 -1.109 0.764 +1.49 +2.08", "Ga3 1.926 -1.108 0.766 +1.49 +2.08", "Ga4 -0.001 0.001 -2.436 +1.51 +1.96", "N5 -1.596 -0.922 2.599 -1.58 +1.44", "N6 1.609 2.754 -0.012 -1.58 +1.42", "N7 0.001 1.845 2.602 -1.58 +1.44", "N8 1.602 -0.922 2.602 -1.58 +1.44", "N9 1.584 -2.772 -0.012 -1.58 +1.42", "N10 -1.610 2.757 -0.012 -1.58 +1.42", "N11 -1.587 -2.772 -0.014 -1.58 +1.42", "N12 1.616 -0.931 -2.596 -1.59 +1.34", "N13 -3.197 0.013 -0.013 -1.58 +1.41", "N14 3.198 0.014 -0.012 -1.58 +1.40", "N15 0.001 1.867 -2.598 -1.59 +1.34", "N16 -1.616 -0.932 -2.600 -1.59 +1.35"]}, "primitive_cell_Å": ["3.1839 0.0000 0.0000", "-1.5920 2.7574 0.0000", "0.0000 0.0000 5.1846"], "supercell_matrix": [[3, -1, 1], [-2, -3, 2], [1, -2, -2]], "nearest_image_Å": 12.6}, "run_times": ["r²SCAN relaxation in VASP, with core levels and a triplet's single point (155 atoms): 1,943 s on 16 vCPUs (AMD EPYC).", "r²SCAN relaxation of the perfect cell in VASP, with core levels (156 atoms): 701 s on 16 vCPUs (AMD EPYC).", "r²SCAN single point in VASP, and its Bader charges in critic2, 2 runs (155 to 156 atoms): 420 to 605 s each on 16 vCPUs (AMD EPYC).", "r²SCAN single points without a core hole and with each, in VASP, from a semilocal warm-up, 3 runs (155 to 156 atoms): 970 to 1,490 s each on 16 vCPUs (AMD EPYC).", "HSE06 single point without a core hole, in VASP, from a semilocal warm-up, 2 runs (155 to 156 atoms): 2,916 to 3,015 s each on 16 vCPUs (AMD EPYC).", "HSE06 single point with a core hole, in VASP, from a semilocal warm-up, 4 runs (155 to 156 atoms): 1,786 to 3,158 s each on 16 vCPUs (AMD EPYC, Intel Xeon).", "PBEsol single points without a core hole and with each, in VASP, from a semilocal warm-up, 3 runs (155 to 156 atoms): 486 to 1,112 s each on 16 vCPUs (AMD EPYC).", "PBEsol single point without a core hole, in VASP, from a semilocal warm-up (156 atoms): 181 s on 16 vCPUs (Intel Xeon)."]}